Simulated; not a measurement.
{"formula": "Fr2(OH)Br", "space_group": "P2_1/m", "property": "spin–orbit splittings at the band edges", "method": {"name": "r²SCAN with spin–orbit coupling", "program": "dft", "known_error": "In our tests on 11 semiconductors with no atom heavier than tellurium, r²SCAN's split-off energies were typically 5% under the measured ones (in Carrier and Wei, arXiv:cond-mat/0403409), while its gaps are usually too narrow, and its spin splittings have had only one test against measurement (Sakano et al., arXiv:1205.3005)."}, "notes": ["The bands, and so the gap, were made self-consistent with spin–orbit coupling, with no atom moved.", "The crystal has an inversion, which with time reversal keeps every level twofold, so no band's spins are split.", "Coordinates of k are in the reciprocal axes of the conventional cell.", "The remaining notes are on the crystal's structure and ground state.", "Nearly all the compounds of Fr from which the hull is built are copies of like elements' compounds, so a missing competing phase is likelier than usual.", "The gap in r²SCAN+rVV10 is typically 20 to 30% too narrow, by our tests."], "structure": {"cell": {"a": 7.266, "b": 4.705, "c": 9.687, "beta": 108.76}, "sites": [["Fr", "2e", 0.2016, 0.25, 0.3834], ["Fr", "2e", 0.2253, 0.25, 0.9612], ["O", "2e", 0.8067, 0.25, 0.8313], ["H", "2e", 0.6664, 0.25, 0.7925], ["Br", "2e", 0.6658, 0.25, 0.3031]], "relaxed_in": "r²SCAN+rVV10", "starting_structure": "a guess, made by putting other elements into another crystal's structure, with its cell estimated from like compounds, by learned potentials and a fit to DFT's volumes"}, "values": {"r²SCAN_gap_without_the_coupling_eV": 3.51, "r²SCAN_gap_with_the_coupling_eV": 3.44, "valence_top_at": "near k = (0.36, 0.5, 0.01)", "conduction_bottom_at": "Γ", "valence_spin_splitting_meV": 0, "valence_spin_splitting_coefficient_α_eV_Å": 0, "conduction_spin_splitting_meV": 0, "conduction_spin_splitting_coefficient_α_eV_Å": 0}, "ground_state": {"method": "r²SCAN+rVV10", "program": "dft", "energy_above_hull_meV_per_atom": 24, "magnetic_order": "none"}, "notes_on_the_results": {"notes": ["Without the coupling, neither edge is a threefold level that lies clear of the other bands, so no split-off energy is given."]}, "run_times": {"this_property": ["r²SCAN single point, 2 runs (10 atoms): 6 s (36 k-points) and 17 s (120 k-points) on 4 vCPUs (AMD EPYC).", "r²SCAN single point with band energies (10 atoms, 36 k-points, bands at 79 k-points): 5 s on 16 vCPUs (AMD EPYC).", "r²SCAN single point with band energies, 2 runs (10 atoms, 36 k-points): 9 s (bands at 17 k-points) and 11 s (bands at 26 k-points) on 4 vCPUs (AMD EPYC).", "r²SCAN+SOC single point with band energies (10 atoms, 36 k-points, with a search for the band edges over many further k-points): 2.5 min on 16 vCPUs (AMD EPYC).", "Together these used 44 vCPU-minutes."]}}